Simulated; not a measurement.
{"material": "amorphous SiO₂/largely crystalline HfO₂ with an oxide layer of 75% Sm and 25% Al", "family": "dipole layers between amorphous silica and largely crystalline hafnia", "design": {"dopant": "Sm", "codopant": "Al", "share": 25}, "added_cations_1e14_per_cm2": {"Al": 1.81, "Sm": 5.44}, "method": "Learned potentials made this structure. NEP89 quenched the two films, and PET-MAD relaxed them, and then, with every mass set to 25 u, melted the middle of the stack at 5000 K, held it at 3200 K for 4.5 ps, cooled it to 1400 K in 9 ps and then to 100 K, and relaxed it. r²SCAN in our DFT code at 500 eV (PAW, Γ point, dipole correction) then relaxed it for up to 12 steps, towards 0.12 eV/Å. Atoms tagged 0 stayed where the potentials put them, and those tagged 2 moved as one body. The undoped stacks' and crystalline oxides' values were calculated beforehand in our DFT code, with the same PAW files. A threshold shift is the vacuum step of a blank, which is the same stack with a layer of HfO₂, less this stack's. The learned potential is poor for open 4f shells, so it melted Y in place of Sm, and only the DFT relaxation tells the two apart. There Sm is trivalent, with its 4f electrons held in the core, so their levels are left out of the gap.", "check_against_measurements": "This method missed its check: for six elements, differences between mean shifts were 0.32 V off, where 0.25 was allowed and predicting no change gives 0.44. That supports a large change's direction, and not its size. The other quantities are unchecked. Measured with Al alone, in other stacks: +40 mV for each 10¹⁴/cm² (Suarez-Segovia et al., IEEE Electron Device Letters), and +0.12 V for 0.56 nm of its oxide (Zheng et al., IEEE Transactions on Electron Devices, 2022). No measured shift was compared for Sm.", "limits": "There is no silicon channel, gate metal or fixed charge, and the layer was put at the interface by hand. The potentials have no explicit long-range electrostatics. PET-MAD's energies favour large dipoles more than r²SCAN's do, so it probably exaggerates differences between layers. The slab's free faces can set its gap. The melt's height is fixed by an assumed volume for each oxide, which the added thickness mostly repeats.", "note": "This is one small glass. Its step scatters from glass to glass by 0.6 to 1.2 V, depending on the layer, so only the mean of many is a prediction. A state's shares are as our DFT code divides it among the atoms, and another division would give other shares.", "caution": "Some of these results are doubtful; see the notes after them.", "zero_of_the_shifts": "The blank only adds HfO₂ to HfO₂, which should shift nothing, yet its vacuum step lies 0.26 ± 0.05 V from that of the stack with no layer, for an unknown cause. So the zero of these shifts is unsure by about that much, and those from the blank were mostly more negative than the measured ones.", "threshold_shift_of_all_cells_V": {"mean": -0.41, "standard_error": 0.08, "cells": 128, "mean_from_the_stack_with_no_layer": -0.145}, "r2SCAN": {"vacuum_step_hafnia_less_silica_eV": -0.49, "slab_gap_eV": 4.026, "highest_filled_state_shares": {"Si": 0.0, "O": 0.94, "Hf": 0.06, "Sm": 0.0, "Al": 0.0}, "lowest_empty_state_shares": {"Si": 0.04, "O": 0.49, "Hf": 0.39, "Sm": 0.06, "Al": 0.01}, "threshold_shift_V": -0.758, "largest_force_left_eV_per_angstrom": 1.283, "dopants": {"Al": {"effective_coordination_number": 4.16, "oxygen_bond_angstrom": 1.807, "share_of_its_oxygens_on_Si": 0.33, "share_of_its_oxygens_on_Hf": 0.56}, "Sm": {"effective_coordination_number": 5.38, "oxygen_bond_angstrom": 2.336, "share_of_its_oxygens_on_Si": 0.41, "share_of_its_oxygens_on_Hf": 0.5}}, "Si_O_Si_bridges": 44, "oxygens_on_one_Si": 9, "O_O_bonds": 0}, "structure_from_the_learned_potentials": {"cell_angstrom": [10.5, 10.5, 29.0], "elements": "Si O O O O O O Si O Si O O Si O Si Si O O O O O O O Si O Si Si Si O Si O O Si O Si O O O Si Si O O O O O O Si Si O O O O O O Si Si O O O O O Si Si O O O O Si O Si O Si Hf O O Hf O O Hf Hf Hf O O Hf O O Hf O O O O O O Hf Hf O O Hf O O O O O O O O Hf O O Hf O O Hf Hf O O Hf O O O O O O Hf O Hf O O O Hf O O O Hf Hf Hf Hf O O O O O Hf Hf O O O Sm Sm O O O O O O O Sm Sm Sm O Al Sm Al O", "tags": "11101010101011101001100101010110001111101001011000011100110100110100000121111222111222112121221211121112111222122122121122212111121221212121222211111111111111111111", "positions_angstrom": [[7.349, 4.099, 12.256], [2.552, 10.199, 11.772], [9.854, 4.624, 14.432], [4.388, 4.452, 6.305], [2.147, 7.575, 11.71], [7.135, 4.186, 6.238], [8.492, 3.004, 12.738], [8.097, 5.47, 6.614], [7.414, 3.432, 16.34], [2.338, 1.19, 6.05], [6.349, 1.401, 10.055], [5.652, 2.505, 7.683], [5.62, 7.542, 9.92], [7.027, 6.735, 10.015], [9.955, 3.431, 13.358], [0.326, 8.301, 8.675], [9.442, 7.042, 12.096], [5.387, 7.601, 8.283], [7.51, 8.94, 7.216], [6.859, 0.519, 12.546], [5.097, 9.279, 13.397], [2.685, 3.723, 8.018], [7.8, 0.941, 7.807], [1.536, 3.68, 11.223], [9.202, 10.196, 5.661], [6.029, 1.577, 11.641], [0.176, 9.542, 5.992], [3.213, 6.35, 11.495], [9.549, 5.746, 5.913], [3.112, 1.227, 11.362], [0.124, 9.382, 11.674], [5.148, 8.707, 6.021], [6.307, 1.23, 8.454], [0.181, 9.492, 7.606], [1.609, 8.973, 11.158], [7.188, 5.234, 13.385], [9.562, 8.121, 9.637], [4.306, 6.702, 10.382], [7.334, 5.282, 9.362], [5.132, 10.328, 6.277], [6.056, 3.114, 12.104], [1.743, 5.409, 6.077], [5.978, 4.854, 8.519], [2.478, 4.973, 11.025], [0.517, 6.892, 7.884], [3.262, 1.526, 9.786], [3.443, 6.737, 14.45], [0.481, 6.482, 6.31], [0.49, 7.967, 5.525], [2.345, 2.781, 5.592], [3.814, 0.568, 5.732], [5.785, 8.764, 10.998], [1.608, 8.821, 9.557], [0.272, 4.074, 12.083], [2.765, 4.144, 6.447], [6.256, 7.944, 6.952], [7.719, 4.424, 10.68], [2.526, 5.544, 15.009], [8.501, 5.274, 8.189], [4.532, 1.126, 12.031], [6.557, 0.323, 5.615], [7.849, 10.387, 6.545], [6.546, 9.283, 12.451], [8.15, 9.385, 11.535], [1.267, 0.123, 5.42], [1.156, 2.908, 9.833], [5.297, 0.058, 7.903], [2.272, 2.344, 8.763], [1.971, 1.234, 7.633], [5.749, 4.013, 7.129], [7.004, 6.656, 6.334], [9.326, 8.342, 11.226], [10.019, 1.96, 23.145], [4.676, 0.097, 19.522], [7.175, 3.74, 19.902], [0.424, 5.539, 19.445], [9.606, 5.274, 17.723], [3.621, 3.709, 23.571], [2.178, 7.208, 22.05], [4.769, 5.457, 23.138], [3.273, 3.737, 18.14], [7.387, 8.964, 17.904], [1.791, 0.295, 19.818], [10.017, 5.459, 23.153], [6.019, 5.458, 21.553], [6.061, 0.207, 23.519], [0.451, 1.927, 19.538], [1.871, 5.548, 18.018], [8.869, 7.21, 23.58], [4.617, 7.168, 19.818], [8.872, 0.216, 23.579], [9.806, 0.134, 19.768], [8.87, 3.708, 23.575], [4.768, 8.955, 23.143], [0.733, 9.078, 19.324], [0.768, 8.953, 21.568], [6.517, 0.482, 15.871], [8.333, 3.597, 18.204], [7.112, 1.794, 18.121], [0.812, 3.711, 23.518], [7.193, 7.146, 19.814], [2.652, 8.238, 14.458], [9.908, 3.758, 19.73], [3.296, 8.956, 21.756], [9.92, 7.318, 19.257], [0.021, 7.099, 15.655], [3.327, 7.193, 18.281], [8.548, 1.961, 21.756], [0.812, 0.209, 23.518], [7.434, 7.21, 22.046], [1.951, 8.593, 17.649], [3.62, 7.207, 23.57], [10.019, 8.959, 23.155], [5.74, 5.393, 19.517], [8.547, 8.962, 21.769], [3.293, 5.458, 21.754], [8.474, 0.217, 18.29], [0.775, 1.958, 21.562], [4.604, 3.689, 19.782], [7.187, 0.11, 19.935], [0.767, 5.462, 21.566], [3.299, 1.956, 21.761], [6.062, 3.714, 23.518], [5.598, 1.815, 19.49], [3.621, 0.206, 23.574], [5.788, 8.959, 19.387], [4.416, 5.414, 17.786], [4.676, 2.317, 17.64], [10.064, 9.468, 17.492], [7.435, 0.211, 22.051], [1.926, 7.3, 19.915], [8.546, 5.461, 21.765], [6.06, 7.204, 23.514], [8.269, 7.042, 18.009], [7.432, 3.711, 22.046], [0.746, 8.848, 15.928], [4.767, 1.958, 23.15], [1.946, 3.44, 19.69], [6.021, 1.964, 21.568], [7.04, 5.397, 17.956], [0.811, 7.21, 23.528], [6.022, 8.954, 21.561], [2.183, 3.707, 22.045], [2.184, 0.207, 22.047], [7.593, 7.011, 16.016], [0.062, 2.017, 13.792], [2.926, 0.518, 14.597], [0.737, 5.022, 16.106], [3.059, 2.596, 14.731], [2.073, 3.2, 16.567], [4.822, 6.916, 15.258], [10.099, 9.664, 14.6], [7.401, 8.616, 13.714], [2.377, 2.502, 12.085], [3.88, 6.23, 12.944], [5.044, 3.178, 15.234], [6.144, 5.121, 15.721], [8.793, 6.795, 14.115], [6.148, 8.858, 15.734], [4.803, 8.446, 17.623], [3.462, 9.674, 13.726], [9.173, 0.351, 13.218], [6.107, 2.115, 16.382], [9.664, 1.958, 17.919]]}, "structure_after_r2SCAN": {"cell_angstrom": [10.5, 10.5, 29.0], "elements": "Si O O O O O O Si O Si O O Si O Si Si O O O O O O O Si O Si Si Si O Si O O Si O Si O O O Si Si O O O O O O Si Si O O O O O O Si Si O O O O O Si Si O O O O Si O Si O Si Hf O O Hf O O Hf Hf Hf O O Hf O O Hf O O O O O O Hf Hf O O Hf O O O O O O O O Hf O O Hf O O Hf Hf O O Hf O O O O O O Hf O Hf O O O Hf O O O Hf Hf Hf Hf O O O O O Hf Hf O O O Sm Sm O O O O O O O Sm Sm Sm O Al Sm Al O", "tags": "11101010101011101001100101010110001111101001011000011100110100110100000121111222111222112121221211121112111222122122121122212111121221212121222211111111111111111111", "positions_angstrom": [[7.426, 3.758, 12.074], [2.256, 10.464, 11.388], [9.642, 4.184, 14.462], [4.388, 4.452, 6.305], [2.638, 7.896, 11.991], [7.135, 4.186, 6.238], [8.493, 2.6, 12.582], [8.097, 5.47, 6.614], [7.909, 2.466, 16.102], [2.338, 1.19, 6.05], [6.347, 1.189, 10.065], [5.652, 2.505, 7.683], [5.566, 7.401, 9.894], [6.957, 6.577, 10.093], [9.869, 2.988, 13.391], [0.326, 8.301, 8.675], [9.499, 6.702, 11.788], [5.387, 7.601, 8.283], [7.51, 8.94, 7.216], [6.787, 0.166, 12.581], [5.149, 8.773, 13.467], [2.685, 3.723, 8.018], [7.8, 0.941, 7.807], [1.519, 3.652, 11.282], [9.202, 10.196, 5.661], [6.031, 1.268, 11.661], [0.176, 9.542, 5.992], [3.239, 6.319, 11.473], [9.549, 5.746, 5.913], [3.16, 1.291, 11.228], [0.097, 9.065, 11.677], [5.148, 8.707, 6.021], [6.307, 1.23, 8.454], [0.181, 9.492, 7.606], [1.615, 8.994, 11.141], [7.32, 4.902, 13.176], [9.496, 8.148, 9.521], [4.214, 6.554, 10.235], [7.349, 5.194, 9.355], [5.132, 10.328, 6.277], [6.083, 2.832, 12.037], [1.743, 5.409, 6.077], [5.978, 4.854, 8.519], [2.145, 5.159, 11.055], [0.517, 6.892, 7.884], [3.463, 1.719, 9.704], [3.736, 5.751, 14.386], [0.481, 6.482, 6.31], [0.49, 7.967, 5.525], [2.345, 2.781, 5.592], [3.814, 0.568, 5.732], [5.647, 8.576, 11.013], [1.641, 8.543, 9.584], [0.256, 3.756, 12.231], [2.765, 4.144, 6.447], [6.256, 7.944, 6.952], [7.756, 4.155, 10.524], [2.911, 4.418, 14.688], [8.501, 5.274, 8.189], [4.497, 0.882, 12.057], [6.557, 0.323, 5.615], [7.849, 10.387, 6.545], [6.584, 8.94, 12.394], [8.039, 9.034, 11.449], [1.267, 0.123, 5.42], [1.183, 2.854, 9.88], [5.297, 0.058, 7.903], [2.272, 2.344, 8.763], [1.971, 1.234, 7.633], [5.749, 4.013, 7.129], [7.004, 6.656, 6.334], [9.309, 8.129, 11.135], [10.376, 1.032, 22.931], [5.009, -0.799, 19.363], [7.538, 2.821, 19.681], [0.784, 4.648, 19.226], [9.933, 4.395, 17.554], [3.978, 2.781, 23.358], [2.536, 6.28, 21.836], [5.127, 4.529, 22.924], [3.626, 2.834, 17.954], [7.675, 8.111, 17.727], [2.151, -0.617, 19.599], [10.374, 4.531, 22.94], [6.376, 4.53, 21.339], [6.418, -0.721, 23.305], [0.841, 1.008, 19.328], [2.193, 4.625, 17.772], [9.226, 6.283, 23.366], [4.966, 6.252, 19.611], [9.23, -0.712, 23.366], [10.157, -0.737, 19.625], [9.227, 2.78, 23.361], [5.125, 8.027, 22.93], [1.065, 8.178, 19.132], [1.126, 8.025, 21.354], [7.229, -0.272, 15.576], [8.719, 2.703, 18.034], [7.444, 0.876, 17.905], [1.169, 2.783, 23.304], [7.544, 6.226, 19.593], [2.909, 7.175, 14.674], [10.278, 2.848, 19.506], [3.654, 8.028, 21.542], [10.266, 6.434, 19.044], [0.517, 6.34, 15.572], [3.634, 6.285, 18.092], [8.905, 1.033, 21.542], [1.17, -0.718, 23.304], [7.791, 6.282, 21.833], [2.261, 7.718, 17.504], [3.978, 6.28, 23.357], [10.377, 8.031, 22.942], [6.092, 4.488, 19.289], [8.904, 8.034, 21.555], [3.65, 4.53, 21.541], [8.844, -0.679, 18.145], [1.133, 1.03, 21.349], [4.974, 2.762, 19.562], [7.523, -0.778, 19.744], [1.124, 4.534, 21.353], [3.657, 1.029, 21.548], [6.419, 2.786, 23.305], [5.946, 0.902, 19.3], [3.979, -0.722, 23.361], [6.103, 8.064, 19.22], [4.739, 4.51, 17.64], [5.028, 1.369, 17.407], [10.411, 8.644, 17.349], [7.792, -0.717, 21.838], [2.262, 6.346, 19.707], [8.903, 4.533, 21.552], [6.418, 6.276, 23.3], [8.613, 6.162, 17.818], [7.789, 2.783, 21.833], [1.156, 8.158, 15.734], [5.125, 1.03, 22.937], [2.318, 2.543, 19.507], [6.379, 1.036, 21.354], [7.403, 4.486, 17.707], [1.168, 6.282, 23.314], [6.379, 8.026, 21.348], [2.54, 2.779, 21.832], [2.541, -0.721, 21.834], [7.911, 6.286, 15.85], [-0.039, 1.655, 14.025], [2.608, -0.722, 14.603], [0.988, 4.088, 15.816], [3.41, 1.469, 14.646], [2.411, 2.223, 16.421], [5.123, 5.905, 15.173], [10.133, 8.705, 14.548], [7.495, 8.217, 13.616], [2.569, 2.583, 12.059], [4.055, 5.818, 12.768], [5.484, 2.143, 15.005], [6.726, 4.224, 15.342], [9.237, 6.528, 13.954], [6.366, 7.96, 15.636], [5.045, 7.62, 17.48], [3.455, 8.564, 13.73], [8.824, -0.095, 14.03], [6.543, 1.265, 16.235], [10.012, 1.044, 17.718]]}, "notes_on_the_results": {"known_limit": "Where our DFT code holds a lanthanide's 4f shell in the core, it uses pslibrary's PAW files with an added f projector. That projector was set by agreement with VASP, so a repeat in VASP isn't wholly independent. "}, "run_times": ["melt and quench of 2 cells with the learned potential PET-MAD, 64 runs (164 atoms): 2,030 to 4,439 s each on 4 vCPUs (AMD EPYC, Intel Xeon).", "r²SCAN relaxation in our DFT code, 128 runs (164 atoms): 111 to 1,265 s each on 16 vCPUs (AMD EPYC, Intel Xeon).", "HSE06 single point in our DFT code, 4 runs (164 atoms): 467 to 897 s each on 16 vCPUs (AMD EPYC, Intel Xeon)."]}